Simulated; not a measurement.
{"formula": "NbV2Pd9", "space_group": "P4/mmm", "property": "magnetic moments under pressure", "method": {"name": "r²SCAN, from cells of slightly less and more volume with the shape and atoms relaxed, at 0 K", "program": "dft", "known_error": "In our tests of r²SCAN on three strongly magnetic metals, the net moment's fall with pressure was within 12% of the measured one in two of them, but three times too small in YFe₂, and in 29 crystals whose d ln m/d ln V was 1 or more, another meta-GGA found no magnetic order in half, and typically differed by a factor of two in the rest."}, "notes": ["The remaining notes are on the crystal's structure and ground state.", "r²SCAN can give a metal moments that are too large, or that the real one lacks, and can choose the wrong order."], "caution": "Some of these results are doubtful; see the notes after them.", "structure": {"cell": {"a": 3.928, "c": 11.598}, "sites": [["Nb", "1a", 0, 0, 0], ["V", "2g", 0, 0, 0.342], ["Pd", "1c", 0.5, 0.5, 0], ["Pd", "2e", 0, 0.5, 0.5], ["Pd", "2h", 0.5, 0.5, 0.3325], ["Pd", "4i", 0, 0.5, 0.1661]], "relaxed_in": "r²SCAN", "starting_structure": "a calculated one from the Alexandria database"}, "values": {"log_moment_slope_with_log_volume": 0.88, "hydrostatic_bulk_modulus_GPa": 187}, "ground_state": {"method": "r²SCAN", "program": "dft", "energy_above_hull_meV_per_atom": 15, "magnetic_order": "ferromagnetic", "kind_of_order_is_decided_in_this_method": false}, "notes_on_the_results": {"notes": ["With 2% less and more volume (steps of 0.02 in ln V), and the shape and atoms relaxed, in the same magnetic order, the pressure changes by +3.94 and −3.53 GPa, which is a bulk modulus of 187 GPa. Each 1% of volume changes a by 0.34% and c by 0.32%.", "The integral of the spin density's size, which is 0.39 μB per atom, changes by −1.68% when squeezed and by +1.85% when stretched, so d ln m/d ln V is 0.88. The net moment changes by −0.016 and +0.025 μB per formula unit.", "Its elastic constants didn't settle whether the structure is mechanically stable, and these results are for it with its symmetry kept.", "The remaining notes are on the crystal's structure and ground state.", "The magnetic order is undecided, since the lowest states are too close to rank with confidence."]}, "run_times": {"this_property": ["r²SCAN relaxation in a fixed cell, 5 runs (12 atoms, 486 k-points, spin-polarised): from 23 s (1 step) to 97 s (4 steps) on 16 vCPUs (Intel Xeon), summing to 3.9 min."]}}